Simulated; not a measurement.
{"material": "amorphous Y₀.₇B₀.₃O₁.₅ on GaN", "family": "amorphous insulators on GaN and silicon carbide", "design": {"channel": "GaN", "host": "Y", "guest": "B", "share": 0.3, "nitrogen": 0}, "what": "one periodic stack of amorphous Y₀.₇B₀.₃O₁.₅ and GaN(0001), with two interfaces", "formula": "Ga120Y31B13H18N120O75", "method": "Quenched from the melt with the learned potential PET-MAD, and partly relaxed in r²SCAN with the channel's inner planes held. The barriers use this stack's line-up, HSE06 edges for the channel, and dielectric-dependent PBE0 edges for the vibrating glass. The channel is two mirrored halves, whose backs are capped with hydrogen and face each other across a gap.", "check_against_measurements": {"summary": "Barriers for holes were compared with 18 photoemission values from three groups, mostly of simple oxides on GaN. A change of insulator within one group's values was 0.63 eV off, against 1.03 eV for predicting no change, but among the metal oxides alone it was hardly better than predicting no change. Barriers for electrons failed the same check (1.6 eV off, no better than no change), and oxynitrides, the interface's own dipole and the other properties are unchecked.", "properties": {"barrier for holes": {"bar": "missed, with an error in a change of 0.63 eV, where 0.5 was allowed and predicting no change gives 1.03", "least_change_taken_as_resolved": "0.65 eV"}}, "failed": {"barrier for electrons": "an error in a change of 1.63 eV, against a bar of 0.50 and 1.60 for predicting no change"}}, "known_limit": "Against 12 measured cases on GaN and SiC, ten of this method's conduction edges were within about 0.8 eV, as often high as low. MgO's was about 3 eV too low, and that of an oxide of Al and Ti 1.5 eV too high. So a change in the barrier for electrons between insulators was no better than predicting none.", "caveats": ["By our own rule, a cell is partly crystallised if its cations' strongest Bragg peak is over half a perfect crystal's. Glassy ones have 0.15 to 0.4 of it, and some lie between.", "The hybrid's gaps of these glasses can miss those of real films by about 2 eV either way. Silica's is 9.9 eV against a measured 8.9 (Afanas'ev and Stesmans, 2000), and MgO's barriers on GaN are 2.3 eV for holes and 0.1 for electrons, against a measured 1.2 and 2.8 (Supardan and colleagues, 2019)."], "quench_ps": 13.8, "partly_crystallised": false, "strongest_bragg_peak_of_the_cations": 0.17, "barriers_ev": {"electrons": 2.099, "holes": 1.239}, "r2scan_gap_at_one_k_point_ev": 2.037, "largest_force_left_ev_angstrom": 0.049, "structure_from_learned_potential": {"lattice_angstrom": [[9.567, 5.524, 0.0], [-9.567, 5.524, 0.0], [0.0, 0.0, 46.235]], "sites_fractional": [["Ga", 0.0045, 0.5074, 0.6085], ["Ga", 0.1752, 0.838, 0.6087], ["Ga", 0.9966, 0.9953, 0.6078], ["Ga", 0.1733, 0.3381, 0.607], ["Ga", 0.332, 0.6653, 0.607], ["Ga", 0.3296, 0.1659, 0.6084], ["Ga", 0.4961, 0.4966, 0.6051], ["Ga", 0.6682, 0.8295, 0.6056], ["Ga", 0.496, 0.997, 0.6044], ["Ga", 0.6608, 0.3333, 0.6067], ["Ga", 0.8331, 0.6712, 0.6079], ["Ga", 0.834, 0.1679, 0.5992], ["N", 0.1681, 0.6703, 0.5929], ["N", 0.3339, 0.0041, 0.592], ["N", 0.1609, 0.1647, 0.594], ["N", 0.3328, 0.5016, 0.5913], ["N", 0.503, 0.8323, 0.5927], ["N", 0.4947, 0.3288, 0.592], ["N", 0.6656, 0.663, 0.5923], ["N", 0.8334, 0.9999, 0.5924], ["N", 0.6659, 0.1667, 0.5929], ["N", 0.8333, 0.5022, 0.5944], ["N", 0.004, 0.8332, 0.5939], ["N", 0.0028, 0.3367, 0.5942], ["Ga", 0.1672, 0.668, 0.5511], ["Ga", 0.3322, 0.0006, 0.5505], ["Ga", 0.1663, 0.1663, 0.5514], ["Ga", 0.3336, 0.5007, 0.5501], ["Ga", 0.4999, 0.8322, 0.5506], ["Ga", 0.4985, 0.3321, 0.5505], ["Ga", 0.6666, 0.6653, 0.5504], ["Ga", 0.8337, 0.9983, 0.5497], ["Ga", 0.6647, 0.1669, 0.5498], ["Ga", 0.8337, 0.501, 0.5516], ["Ga", 0.0012, 0.8329, 0.5514], ["Ga", 0.0031, 0.3364, 0.5504], ["N", 0.0, 0.5, 0.5368], ["N", 0.1667, 0.8333, 0.5368], ["N", 0.0, 0.0, 0.5368], ["N", 0.1667, 0.3333, 0.5368], ["N", 0.3333, 0.6667, 0.5368], ["N", 0.3333, 0.1667, 0.5368], ["N", 0.5, 0.5, 0.5368], ["N", 0.6667, 0.8333, 0.5368], ["N", 0.5, 0.0, 0.5368], ["N", 0.6667, 0.3333, 0.5368], ["N", 0.8333, 0.6667, 0.5368], ["N", 0.8333, 0.1667, 0.5368], ["Ga", 0.0, 0.5, 0.4945], ["Ga", 0.1667, 0.8333, 0.4945], ["Ga", 0.0, 0.0, 0.4945], ["Ga", 0.1667, 0.3333, 0.4945], ["Ga", 0.3333, 0.6667, 0.4945], ["Ga", 0.3333, 0.1667, 0.4945], ["Ga", 0.5, 0.5, 0.4945], ["Ga", 0.6667, 0.8333, 0.4945], ["Ga", 0.5, 0.0, 0.4945], ["Ga", 0.6667, 0.3333, 0.4945], ["Ga", 0.8333, 0.6667, 0.4945], ["Ga", 0.8333, 0.1667, 0.4945], ["N", 0.1667, 0.6667, 0.4807], ["N", 0.3333, 1.0, 0.4807], ["N", 0.1667, 0.1667, 0.4807], ["N", 0.3333, 0.5, 0.4807], ["N", 0.5, 0.8333, 0.4807], ["N", 0.5, 0.3333, 0.4807], ["N", 0.6667, 0.6667, 0.4807], ["N", 0.8333, 1.0, 0.4807], ["N", 0.6667, 0.1667, 0.4807], ["N", 0.8333, 0.5, 0.4807], ["N", 0.0, 0.8333, 0.4807], ["N", 1.0, 0.3333, 0.4807], ["Ga", 0.1667, 0.6667, 0.4383], ["Ga", 0.3333, 1.0, 0.4383], ["Ga", 0.1667, 0.1667, 0.4383], ["Ga", 0.3333, 0.5, 0.4383], ["Ga", 0.5, 0.8333, 0.4383], ["Ga", 0.5, 0.3333, 0.4383], ["Ga", 0.6667, 0.6667, 0.4383], ["Ga", 0.8333, 1.0, 0.4383], ["Ga", 0.6667, 0.1667, 0.4383], ["Ga", 0.8333, 0.5, 0.4383], ["Ga", 0.0, 0.8333, 0.4383], ["Ga", 1.0, 0.3333, 0.4383], ["N", 0.0, 0.5, 0.4245], ["N", 0.1667, 0.8333, 0.4245], ["N", 0.0, 0.0, 0.4245], ["N", 0.1667, 0.3333, 0.4245], ["N", 0.3333, 0.6667, 0.4245], ["N", 0.3333, 0.1667, 0.4245], ["N", 0.5, 0.5, 0.4245], ["N", 0.6667, 0.8333, 0.4245], ["N", 0.5, 0.0, 0.4245], ["N", 0.6667, 0.3333, 0.4245], ["N", 0.8333, 0.6667, 0.4245], ["N", 0.8333, 0.1667, 0.4245], ["Ga", 0.0, 0.5, 0.3822], ["Ga", 0.1667, 0.8333, 0.3822], ["Ga", 0.0, 0.0, 0.3822], ["Ga", 0.1667, 0.3333, 0.3822], ["Ga", 0.3333, 0.6667, 0.3822], ["Ga", 0.3333, 0.1667, 0.3822], ["Ga", 0.5, 0.5, 0.3822], ["Ga", 0.6667, 0.8333, 0.3822], ["Ga", 0.5, 0.0, 0.3822], ["Ga", 0.6667, 0.3333, 0.3822], ["Ga", 0.8333, 0.6667, 0.3822], ["Ga", 0.8333, 0.1667, 0.3822], ["N", 0.1667, 0.6667, 0.3683], ["N", 0.3333, 1.0, 0.3683], ["N", 0.1667, 0.1667, 0.3683], ["N", 0.3333, 0.5, 0.3683], ["N", 0.5, 0.8333, 0.3683], ["N", 0.5, 0.3333, 0.3683], ["N", 0.6667, 0.6667, 0.3683], ["N", 0.8333, 1.0, 0.3683], ["N", 0.6667, 0.1667, 0.3683], ["N", 0.8333, 0.5, 0.3683], ["N", 0.0, 0.8333, 0.3683], ["N", 1.0, 0.3333, 0.3683], ["H", 0.3333, 1.0, 0.3463], ["H", 0.1667, 0.1667, 0.3463], ["H", 0.3333, 0.5, 0.3463], ["H", 0.5, 0.8333, 0.3463], ["H", 0.6667, 0.6667, 0.3463], ["H", 0.6667, 0.1667, 0.3463], ["H", 0.8333, 0.5, 0.3463], ["H", 0.0, 0.8333, 0.3463], ["H", 1.0, 0.3333, 0.3463], ["Ga", 0.0081, 0.5022, 0.997], ["Ga", 0.1728, 0.8353, 0.0019], ["Ga", 0.0036, 0.9965, 0.0035], ["Ga", 0.1739, 0.3302, 0.9982], ["Ga", 0.3391, 0.6632, 0.0011], ["Ga", 0.3447, 0.1669, 0.9995], ["Ga", 0.5111, 0.4992, 0.0001], ["Ga", 0.6692, 0.8297, 0.9979], ["Ga", 0.5056, 0.9958, 0.0009], ["Ga", 0.6764, 0.335, 0.0001], ["Ga", 0.8476, 0.6742, 0.0007], ["Ga", 0.836, 0.1597, 0.9964], ["N", 0.1706, 0.6649, 0.0133], ["N", 0.3405, 0.0002, 0.0145], ["N", 0.1746, 0.1659, 0.0134], ["N", 0.3395, 0.4954, 0.0135], ["N", 0.5048, 0.8299, 0.0144], ["N", 0.5081, 0.3323, 0.0143], ["N", 0.6762, 0.6672, 0.0137], ["N", 0.8358, 0.9979, 0.0138], ["N", 0.6739, 0.1655, 0.013], ["N", 0.844, 0.5032, 0.0128], ["N", 0.008, 0.8337, 0.0166], ["N", 0.0049, 0.3329, 0.0109], ["Ga", 0.1664, 0.6657, 0.0558], ["Ga", 0.3344, 0.0005, 0.0563], ["Ga", 0.1685, 0.1674, 0.0559], ["Ga", 0.334, 0.4988, 0.0558], ["Ga", 0.5011, 0.833, 0.0562], ["Ga", 0.501, 0.3332, 0.0561], ["Ga", 0.668, 0.6674, 0.0557], ["Ga", 0.8325, 0.9998, 0.0557], ["Ga", 0.6682, 0.1666, 0.0555], ["Ga", 0.8353, 0.5007, 0.0556], ["Ga", 0.0005, 0.8329, 0.0576], ["Ga", 0.0003, 0.3331, 0.0545], ["N", 0.0, 0.5, 0.07], ["N", 0.1667, 0.8333, 0.07], ["N", 0.0, 0.0, 0.07], ["N", 0.1667, 0.3333, 0.07], ["N", 0.3333, 0.6667, 0.07], ["N", 0.3333, 0.1667, 0.07], ["N", 0.5, 0.5, 0.07], ["N", 0.6667, 0.8333, 0.07], ["N", 0.5, 0.0, 0.07], ["N", 0.6667, 0.3333, 0.07], ["N", 0.8333, 0.6667, 0.07], ["N", 0.8333, 0.1667, 0.07], ["Ga", 0.0, 0.5, 0.1123], ["Ga", 0.1667, 0.8333, 0.1123], ["Ga", 0.0, 0.0, 0.1123], ["Ga", 0.1667, 0.3333, 0.1123], ["Ga", 0.3333, 0.6667, 0.1123], ["Ga", 0.3333, 0.1667, 0.1123], ["Ga", 0.5, 0.5, 0.1123], ["Ga", 0.6667, 0.8333, 0.1123], ["Ga", 0.5, 0.0, 0.1123], ["Ga", 0.6667, 0.3333, 0.1123], ["Ga", 0.8333, 0.6667, 0.1123], ["Ga", 0.8333, 0.1667, 0.1123], ["N", 0.1667, 0.6667, 0.1262], ["N", 0.3333, 1.0, 0.1262], ["N", 0.1667, 0.1667, 0.1262], ["N", 0.3333, 0.5, 0.1262], ["N", 0.5, 0.8333, 0.1262], ["N", 0.5, 0.3333, 0.1262], ["N", 0.6667, 0.6667, 0.1262], ["N", 0.8333, 1.0, 0.1262], ["N", 0.6667, 0.1667, 0.1262], ["N", 0.8333, 0.5, 0.1262], ["N", 0.0, 0.8333, 0.1262], ["N", 1.0, 0.3333, 0.1262], ["Ga", 0.1667, 0.6667, 0.1685], ["Ga", 0.3333, 1.0, 0.1685], ["Ga", 0.1667, 0.1667, 0.1685], ["Ga", 0.3333, 0.5, 0.1685], ["Ga", 0.5, 0.8333, 0.1685], ["Ga", 0.5, 0.3333, 0.1685], ["Ga", 0.6667, 0.6667, 0.1685], ["Ga", 0.8333, 1.0, 0.1685], ["Ga", 0.6667, 0.1667, 0.1685], ["Ga", 0.8333, 0.5, 0.1685], ["Ga", 0.0, 0.8333, 0.1685], ["Ga", 1.0, 0.3333, 0.1685], ["N", 0.0, 0.5, 0.1824], ["N", 0.1667, 0.8333, 0.1824], ["N", 0.0, 0.0, 0.1824], ["N", 0.1667, 0.3333, 0.1824], ["N", 0.3333, 0.6667, 0.1824], ["N", 0.3333, 0.1667, 0.1824], ["N", 0.5, 0.5, 0.1824], ["N", 0.6667, 0.8333, 0.1824], ["N", 0.5, 0.0, 0.1824], ["N", 0.6667, 0.3333, 0.1824], ["N", 0.8333, 0.6667, 0.1824], ["N", 0.8333, 0.1667, 0.1824], ["Ga", 0.0, 0.5, 0.2247], ["Ga", 0.1667, 0.8333, 0.2247], ["Ga", 0.0, 0.0, 0.2247], ["Ga", 0.1667, 0.3333, 0.2247], ["Ga", 0.3333, 0.6667, 0.2247], ["Ga", 0.3333, 0.1667, 0.2247], ["Ga", 0.5, 0.5, 0.2247], ["Ga", 0.6667, 0.8333, 0.2247], ["Ga", 0.5, 0.0, 0.2247], ["Ga", 0.6667, 0.3333, 0.2247], ["Ga", 0.8333, 0.6667, 0.2247], ["Ga", 0.8333, 0.1667, 0.2247], ["N", 0.1667, 0.6667, 0.2385], ["N", 0.3333, 1.0, 0.2385], ["N", 0.1667, 0.1667, 0.2385], ["N", 0.3333, 0.5, 0.2385], ["N", 0.5, 0.8333, 0.2385], ["N", 0.5, 0.3333, 0.2385], ["N", 0.6667, 0.6667, 0.2385], ["N", 0.8333, 1.0, 0.2385], ["N", 0.6667, 0.1667, 0.2385], ["N", 0.8333, 0.5, 0.2385], ["N", 0.0, 0.8333, 0.2385], ["N", 1.0, 0.3333, 0.2385], ["H", 0.3333, 1.0, 0.2606], ["H", 0.1667, 0.1667, 0.2606], ["H", 0.3333, 0.5, 0.2606], ["H", 0.5, 0.8333, 0.2606], ["H", 0.6667, 0.6667, 0.2606], ["H", 0.6667, 0.1667, 0.2606], ["H", 0.8333, 0.5, 0.2606], ["H", 0.0, 0.8333, 0.2606], ["H", 1.0, 0.3333, 0.2606], ["Y", 0.5534, 0.9472, 0.8691], ["B", 0.0287, 0.8394, 0.9526], ["O", 0.4101, 0.6681, 0.7007], ["O", 0.3254, 0.1106, 0.7813], ["O", 0.4739, 0.9747, 0.6438], ["O", 0.2686, 0.2948, 0.7839], ["Y", 0.7841, 0.9136, 0.8234], ["O", 0.8976, 0.7059, 0.9603], ["O", 0.7773, 0.3954, 0.8195], ["O", 0.1392, 0.8602, 0.8518], ["O", 0.4676, 0.4623, 0.6439], ["O", 0.7746, 0.7201, 0.9074], ["Y", 0.6143, 0.666, 0.8739], ["Y", 0.344, 0.8133, 0.9348], ["Y", 0.8091, 0.398, 0.8653], ["O", 0.0697, 0.6195, 0.8551], ["O", 0.513, 0.312, 0.8567], ["O", 0.7154, 0.8896, 0.8693], ["B", 0.8209, 0.8256, 0.6572], ["B", 0.9646, 0.2486, 0.7119], ["O", 0.9002, 0.523, 0.9127], ["Y", 0.1247, 0.0685, 0.6803], ["O", 0.7513, 0.5532, 0.7591], ["Y", 0.2487, 0.5883, 0.8726], ["O", 0.0833, 0.8643, 0.7026], ["O", 0.1919, 0.7242, 0.7086], ["Y", 0.9758, 0.7301, 0.888], ["Y", 0.423, 0.8383, 0.8029], ["B", 0.3528, 0.952, 0.6592], ["O", 0.6568, 0.9544, 0.7957], ["Y", 0.8959, 0.7663, 0.7387], ["O", 0.7952, 0.8934, 0.7379], ["B", 0.7659, 0.8969, 0.709], ["O", 0.183, 0.7551, 0.8118], ["O", 0.4186, 0.7562, 0.8459], ["O", 0.6848, 0.3643, 0.7026], ["O", 0.4314, 0.0006, 0.8995], ["O", 0.047, 0.8829, 0.9222], ["O", 0.3457, 0.3725, 0.6865], ["Y", 0.8278, 0.501, 0.6687], ["O", 0.4352, 0.7074, 0.9033], ["O", 0.2105, 0.365, 0.6466], ["O", 0.2041, 0.4174, 0.9033], ["O", 0.4327, 0.9033, 0.754], ["B", 0.0764, 0.736, 0.7056], ["O", 0.6602, 0.2117, 0.7617], ["O", 0.2609, 0.1665, 0.8912], ["O", 0.3802, 0.6414, 0.7831], ["O", 0.5296, 0.4991, 0.9606], ["O", 0.2946, 0.1526, 0.7149], ["Y", 0.5359, 0.1681, 0.9373], ["B", 0.0225, 0.5685, 0.9288], ["O", 0.8438, 0.1415, 0.9569], ["Y", 0.1444, 0.2491, 0.868], ["O", 0.3338, 0.6629, 0.6458], ["O", 0.956, 0.3516, 0.6959], ["B", 0.1336, 0.7395, 0.8395], ["Y", 0.4108, 0.5012, 0.8081], ["Y", 0.279, 0.331, 0.7338], ["O", 0.8807, 0.2078, 0.7365], ["O", 0.9428, 0.6203, 0.7099], ["Y", 0.5842, 0.2275, 0.803], ["Y", 0.6794, 0.0247, 0.7505], ["O", 0.8251, 0.6957, 0.6483], ["Y", 0.1779, 0.1219, 0.9342], ["O", 0.8174, 0.8338, 0.6898], ["Y", 0.1268, 0.9184, 0.8019], ["O", 0.2299, 0.14, 0.8246], ["B", 0.5427, 0.3654, 0.8841], ["B", 0.8769, 0.196, 0.8574], ["O", 0.9651, 0.3178, 0.8732], ["Y", 0.4801, 0.2573, 0.6809], ["Y", 0.322, 0.671, 0.7399], ["O", 0.4676, 0.0319, 0.8311], ["O", 0.1562, 0.8431, 0.962], ["Y", 0.7696, 0.5905, 0.8129], ["O", 0.2216, 0.8764, 0.6476], ["O", 0.691, 0.3469, 0.9605], ["O", 0.3304, 0.6501, 0.9617], ["O", 0.1869, 0.4589, 0.7284], ["O", 0.0118, 0.5185, 0.6477], ["O", 0.5654, 0.4234, 0.7914], ["Y", 0.1797, 0.516, 0.6801], ["O", 0.0978, 0.8502, 0.7584], ["O", 0.936, 0.1318, 0.8422], ["Y", 0.2923, 0.9714, 0.7329], ["O", 0.666, 0.8188, 0.959], ["O", 0.6292, 0.3326, 0.9007], ["O", 0.365, 0.17, 0.9592], ["O", 0.5116, 0.4591, 0.8975], ["O", 0.0067, 0.9614, 0.9642], ["O", 0.6245, 0.6642, 0.8259], ["Y", 0.3755, 0.5184, 0.9347], ["Y", 0.7084, 0.529, 0.9354], ["O", 0.7972, 0.597, 0.8596], ["O", 0.6502, 0.3327, 0.6456], ["O", 0.9519, 0.9542, 0.6469], ["O", 0.7385, 0.1592, 0.8574], ["O", 0.0447, 0.1882, 0.7044], ["O", 0.0207, 0.502, 0.9543], ["O", 0.6847, 0.9524, 0.7021], ["O", 0.282, 0.4462, 0.8457], ["O", 0.0016, 0.1239, 0.9097], ["O", 0.3871, 0.006, 0.6865], ["B", 0.3433, 0.4006, 0.6582], ["O", 0.6952, 0.8242, 0.6452], ["Y", 0.8312, 0.9212, 0.9305], ["Y", 0.3427, 0.0791, 0.8624], ["Y", 0.5178, 0.8195, 0.6701], ["O", 0.903, 0.8236, 0.8029], ["O", 0.1396, 0.6641, 0.9139], ["Y", 0.0027, 0.3002, 0.93], ["Y", 0.8233, 0.3792, 0.7351], ["B", 0.2793, 0.1899, 0.7964], ["O", 0.3048, 0.1581, 0.6477], ["B", 0.6035, 0.4779, 0.7627], ["O", 0.4943, 0.9857, 0.9611], ["O", 0.5075, 0.4666, 0.7441], ["O", 0.1817, 0.3167, 0.9577]]}, "structure_after_r2scan": {"lattice_angstrom": [[9.567, 5.524, 0.0], [-9.567, 5.524, 0.0], [0.0, 0.0, 46.235]], "sites_fractional": [["Ga", 0.0031, 0.5079, 0.6083], ["Ga", 0.1732, 0.8385, 0.6091], ["Ga", 0.9941, 0.9944, 0.6081], ["Ga", 0.1692, 0.337, 0.6059], ["Ga", 0.3294, 0.6639, 0.6069], ["Ga", 0.3261, 0.1665, 0.6086], ["Ga", 0.494, 0.4957, 0.6057], ["Ga", 0.666, 0.8293, 0.6056], ["Ga", 0.4936, 0.9973, 0.6054], ["Ga", 0.6592, 0.3336, 0.6074], ["Ga", 0.8311, 0.6711, 0.6089], ["Ga", 0.8324, 0.1675, 0.5996], ["N", 0.1672, 0.6715, 0.5929], ["N", 0.3324, 0.0049, 0.5924], ["N", 0.1578, 0.1635, 0.5937], ["N", 0.3317, 0.501, 0.5912], ["N", 0.5008, 0.833, 0.5931], ["N", 0.4932, 0.329, 0.5923], ["N", 0.6636, 0.6624, 0.5927], ["N", 0.8315, 0.9994, 0.5924], ["N", 0.6639, 0.1666, 0.5934], ["N", 0.8312, 0.5024, 0.5947], ["N", 0.0018, 0.8327, 0.5943], ["N", 0.0, 0.3368, 0.5937], ["Ga", 0.1671, 0.6683, 0.5511], ["Ga", 0.3321, 0.0007, 0.5508], ["Ga", 0.1658, 0.1658, 0.5513], ["Ga", 0.3339, 0.5009, 0.5501], ["Ga", 0.4997, 0.8326, 0.5509], ["Ga", 0.4983, 0.3322, 0.5508], ["Ga", 0.6664, 0.665, 0.5507], ["Ga", 0.8337, 0.9983, 0.5498], ["Ga", 0.6642, 0.1668, 0.5502], ["Ga", 0.8333, 0.5012, 0.5519], ["Ga", 0.0009, 0.8326, 0.5517], ["Ga", 0.0024, 0.3363, 0.5503], ["N", 0.0, 0.5, 0.5368], ["N", 0.1667, 0.8333, 0.5368], ["N", 0.0, 0.0, 0.5368], ["N", 0.1667, 0.3333, 0.5368], ["N", 0.3333, 0.6667, 0.5368], ["N", 0.3333, 0.1667, 0.5368], ["N", 0.5, 0.5, 0.5368], ["N", 0.6667, 0.8333, 0.5368], ["N", 0.5, 0.0, 0.5368], ["N", 0.6667, 0.3333, 0.5368], ["N", 0.8333, 0.6667, 0.5368], ["N", 0.8333, 0.1667, 0.5368], ["Ga", 0.0, 0.5, 0.4945], ["Ga", 0.1667, 0.8333, 0.4945], ["Ga", 0.0, 0.0, 0.4945], ["Ga", 0.1667, 0.3333, 0.4945], ["Ga", 0.3333, 0.6667, 0.4945], ["Ga", 0.3333, 0.1667, 0.4945], ["Ga", 0.5, 0.5, 0.4945], ["Ga", 0.6667, 0.8333, 0.4945], ["Ga", 0.5, 0.0, 0.4945], ["Ga", 0.6667, 0.3333, 0.4945], ["Ga", 0.8333, 0.6667, 0.4945], ["Ga", 0.8333, 0.1667, 0.4945], ["N", 0.1667, 0.6667, 0.4807], ["N", 0.3333, 1.0, 0.4807], ["N", 0.1667, 0.1667, 0.4807], ["N", 0.3333, 0.5, 0.4807], ["N", 0.5, 0.8333, 0.4807], ["N", 0.5, 0.3333, 0.4807], ["N", 0.6667, 0.6667, 0.4807], ["N", 0.8333, 1.0, 0.4807], ["N", 0.6667, 0.1667, 0.4807], ["N", 0.8333, 0.5, 0.4807], ["N", 0.0, 0.8333, 0.4807], ["N", 1.0, 0.3333, 0.4807], ["Ga", 0.1667, 0.6667, 0.4383], ["Ga", 0.3333, 1.0, 0.4383], ["Ga", 0.1667, 0.1667, 0.4383], ["Ga", 0.3333, 0.5, 0.4383], ["Ga", 0.5, 0.8333, 0.4383], ["Ga", 0.5, 0.3333, 0.4383], ["Ga", 0.6667, 0.6667, 0.4383], ["Ga", 0.8333, 1.0, 0.4383], ["Ga", 0.6667, 0.1667, 0.4383], ["Ga", 0.8333, 0.5, 0.4383], ["Ga", 0.0, 0.8333, 0.4383], ["Ga", 1.0, 0.3333, 0.4383], ["N", 0.0, 0.5, 0.4245], ["N", 0.1667, 0.8333, 0.4245], ["N", 0.0, 0.0, 0.4245], ["N", 0.1667, 0.3333, 0.4245], ["N", 0.3333, 0.6667, 0.4245], ["N", 0.3333, 0.1667, 0.4245], ["N", 0.5, 0.5, 0.4245], ["N", 0.6667, 0.8333, 0.4245], ["N", 0.5, 0.0, 0.4245], ["N", 0.6667, 0.3333, 0.4245], ["N", 0.8333, 0.6667, 0.4245], ["N", 0.8333, 0.1667, 0.4245], ["Ga", 0.0, 0.5, 0.3822], ["Ga", 0.1667, 0.8333, 0.3822], ["Ga", 0.0, 0.0, 0.3822], ["Ga", 0.1667, 0.3333, 0.3822], ["Ga", 0.3333, 0.6667, 0.3822], ["Ga", 0.3333, 0.1667, 0.3822], ["Ga", 0.5, 0.5, 0.3822], ["Ga", 0.6667, 0.8333, 0.3822], ["Ga", 0.5, 0.0, 0.3822], ["Ga", 0.6667, 0.3333, 0.3822], ["Ga", 0.8333, 0.6667, 0.3822], ["Ga", 0.8333, 0.1667, 0.3822], ["N", 0.1667, 0.6667, 0.3683], ["N", 0.3333, 1.0, 0.3683], ["N", 0.1667, 0.1667, 0.3683], ["N", 0.3333, 0.5, 0.3683], ["N", 0.5, 0.8333, 0.3683], ["N", 0.5, 0.3333, 0.3683], ["N", 0.6667, 0.6667, 0.3683], ["N", 0.8333, 1.0, 0.3683], ["N", 0.6667, 0.1667, 0.3683], ["N", 0.8333, 0.5, 0.3683], ["N", 0.0, 0.8333, 0.3683], ["N", 1.0, 0.3333, 0.3683], ["H", 0.3333, 1.0, 0.3463], ["H", 0.1667, 0.1667, 0.3463], ["H", 0.3333, 0.5, 0.3463], ["H", 0.5, 0.8333, 0.3463], ["H", 0.6667, 0.6667, 0.3463], ["H", 0.6667, 0.1667, 0.3463], ["H", 0.8333, 0.5, 0.3463], ["H", 0.0, 0.8333, 0.3463], ["H", 1.0, 0.3333, 0.3463], ["Ga", 0.0031, 0.5026, 0.9974], ["Ga", 0.1678, 0.8365, 0.0023], ["Ga", 0.9989, 0.9972, 0.0036], ["Ga", 0.1691, 0.3317, 0.9982], ["Ga", 0.3348, 0.6652, 0.0012], ["Ga", 0.3389, 0.167, 0.0], ["Ga", 0.5044, 0.4993, 0.0003], ["Ga", 0.666, 0.8301, 0.9982], ["Ga", 0.5014, 0.9962, 0.0008], ["Ga", 0.671, 0.3349, 0.0006], ["Ga", 0.8435, 0.6744, 0.0009], ["Ga", 0.8317, 0.1606, 0.9968], ["N", 0.1662, 0.6661, 0.0135], ["N", 0.3365, 0.0006, 0.0147], ["N", 0.17, 0.1669, 0.0134], ["N", 0.3347, 0.4969, 0.0135], ["N", 0.5017, 0.8308, 0.0143], ["N", 0.5031, 0.3328, 0.0145], ["N", 0.672, 0.6665, 0.0136], ["N", 0.832, 0.9985, 0.014], ["N", 0.6697, 0.1658, 0.0132], ["N", 0.8396, 0.5034, 0.013], ["N", 0.0035, 0.8346, 0.0167], ["N", 0.0009, 0.3338, 0.0112], ["Ga", 0.1659, 0.6659, 0.0559], ["Ga", 0.3341, 0.0006, 0.0564], ["Ga", 0.1679, 0.1676, 0.0559], ["Ga", 0.3334, 0.4991, 0.0558], ["Ga", 0.5008, 0.8332, 0.0561], ["Ga", 0.5004, 0.3334, 0.0562], ["Ga", 0.6675, 0.6672, 0.0557], ["Ga", 0.8319, 0.9999, 0.0558], ["Ga", 0.6676, 0.1664, 0.0555], ["Ga", 0.8347, 0.5008, 0.0557], ["Ga", 0.0, 0.833, 0.0577], ["Ga", 0.9998, 0.3332, 0.0546], ["N", 0.0, 0.5, 0.07], ["N", 0.1667, 0.8333, 0.07], ["N", 0.0, 0.0, 0.07], ["N", 0.1667, 0.3333, 0.07], ["N", 0.3333, 0.6667, 0.07], ["N", 0.3333, 0.1667, 0.07], ["N", 0.5, 0.5, 0.07], ["N", 0.6667, 0.8333, 0.07], ["N", 0.5, 0.0, 0.07], ["N", 0.6667, 0.3333, 0.07], ["N", 0.8333, 0.6667, 0.07], ["N", 0.8333, 0.1667, 0.07], ["Ga", 0.0, 0.5, 0.1123], ["Ga", 0.1667, 0.8333, 0.1123], ["Ga", 0.0, 0.0, 0.1123], ["Ga", 0.1667, 0.3333, 0.1123], ["Ga", 0.3333, 0.6667, 0.1123], ["Ga", 0.3333, 0.1667, 0.1123], ["Ga", 0.5, 0.5, 0.1123], ["Ga", 0.6667, 0.8333, 0.1123], ["Ga", 0.5, 0.0, 0.1123], ["Ga", 0.6667, 0.3333, 0.1123], ["Ga", 0.8333, 0.6667, 0.1123], ["Ga", 0.8333, 0.1667, 0.1123], ["N", 0.1667, 0.6667, 0.1262], ["N", 0.3333, 1.0, 0.1262], ["N", 0.1667, 0.1667, 0.1262], ["N", 0.3333, 0.5, 0.1262], ["N", 0.5, 0.8333, 0.1262], ["N", 0.5, 0.3333, 0.1262], ["N", 0.6667, 0.6667, 0.1262], ["N", 0.8333, 1.0, 0.1262], ["N", 0.6667, 0.1667, 0.1262], ["N", 0.8333, 0.5, 0.1262], ["N", 0.0, 0.8333, 0.1262], ["N", 1.0, 0.3333, 0.1262], ["Ga", 0.1667, 0.6667, 0.1685], ["Ga", 0.3333, 1.0, 0.1685], ["Ga", 0.1667, 0.1667, 0.1685], ["Ga", 0.3333, 0.5, 0.1685], ["Ga", 0.5, 0.8333, 0.1685], ["Ga", 0.5, 0.3333, 0.1685], ["Ga", 0.6667, 0.6667, 0.1685], ["Ga", 0.8333, 1.0, 0.1685], ["Ga", 0.6667, 0.1667, 0.1685], ["Ga", 0.8333, 0.5, 0.1685], ["Ga", 0.0, 0.8333, 0.1685], ["Ga", 1.0, 0.3333, 0.1685], ["N", 0.0, 0.5, 0.1824], ["N", 0.1667, 0.8333, 0.1824], ["N", 0.0, 0.0, 0.1824], ["N", 0.1667, 0.3333, 0.1824], ["N", 0.3333, 0.6667, 0.1824], ["N", 0.3333, 0.1667, 0.1824], ["N", 0.5, 0.5, 0.1824], ["N", 0.6667, 0.8333, 0.1824], ["N", 0.5, 0.0, 0.1824], ["N", 0.6667, 0.3333, 0.1824], ["N", 0.8333, 0.6667, 0.1824], ["N", 0.8333, 0.1667, 0.1824], ["Ga", 0.0, 0.5, 0.2247], ["Ga", 0.1667, 0.8333, 0.2247], ["Ga", 0.0, 0.0, 0.2247], ["Ga", 0.1667, 0.3333, 0.2247], ["Ga", 0.3333, 0.6667, 0.2247], ["Ga", 0.3333, 0.1667, 0.2247], ["Ga", 0.5, 0.5, 0.2247], ["Ga", 0.6667, 0.8333, 0.2247], ["Ga", 0.5, 0.0, 0.2247], ["Ga", 0.6667, 0.3333, 0.2247], ["Ga", 0.8333, 0.6667, 0.2247], ["Ga", 0.8333, 0.1667, 0.2247], ["N", 0.1667, 0.6667, 0.2385], ["N", 0.3333, 1.0, 0.2385], ["N", 0.1667, 0.1667, 0.2385], ["N", 0.3333, 0.5, 0.2385], ["N", 0.5, 0.8333, 0.2385], ["N", 0.5, 0.3333, 0.2385], ["N", 0.6667, 0.6667, 0.2385], ["N", 0.8333, 1.0, 0.2385], ["N", 0.6667, 0.1667, 0.2385], ["N", 0.8333, 0.5, 0.2385], ["N", 0.0, 0.8333, 0.2385], ["N", 1.0, 0.3333, 0.2385], ["H", 0.3333, 1.0, 0.2606], ["H", 0.1667, 0.1667, 0.2606], ["H", 0.3333, 0.5, 0.2606], ["H", 0.5, 0.8333, 0.2606], ["H", 0.6667, 0.6667, 0.2606], ["H", 0.6667, 0.1667, 0.2606], ["H", 0.8333, 0.5, 0.2606], ["H", 0.0, 0.8333, 0.2606], ["H", 1.0, 0.3333, 0.2606], ["Y", 0.5279, 0.9299, 0.8724], ["B", 0.0198, 0.8424, 0.9527], ["O", 0.3968, 0.6749, 0.7011], ["O", 0.3105, 0.1226, 0.7819], ["O", 0.4686, 0.9758, 0.645], ["O", 0.2521, 0.3057, 0.7846], ["Y", 0.7646, 0.9161, 0.8238], ["O", 0.8895, 0.7065, 0.9605], ["O", 0.7529, 0.3919, 0.8206], ["O", 0.1244, 0.8664, 0.8526], ["O", 0.4577, 0.4583, 0.6445], ["O", 0.7659, 0.7184, 0.9081], ["Y", 0.6133, 0.6618, 0.8733], ["Y", 0.3195, 0.8163, 0.9357], ["Y", 0.7785, 0.3895, 0.8664], ["O", 0.056, 0.626, 0.8548], ["O", 0.4984, 0.3183, 0.8577], ["O", 0.6977, 0.8835, 0.8708], ["B", 0.8154, 0.8258, 0.6576], ["B", 0.9452, 0.2602, 0.7109], ["O", 0.8793, 0.5153, 0.9131], ["Y", 0.1155, 0.0855, 0.6801], ["O", 0.739, 0.5591, 0.7597], ["Y", 0.2304, 0.5906, 0.8723], ["O", 0.0726, 0.8778, 0.7024], ["O", 0.1821, 0.7402, 0.7092], ["Y", 0.9639, 0.7274, 0.8887], ["Y", 0.4073, 0.849, 0.8029], ["B", 0.3476, 0.9604, 0.6597], ["O", 0.6404, 0.9587, 0.7951], ["Y", 0.8823, 0.7724, 0.7379], ["O", 0.7839, 0.9013, 0.738], ["B", 0.7543, 0.9023, 0.709], ["O", 0.1658, 0.7639, 0.8116], ["O", 0.3988, 0.7572, 0.8449], ["O", 0.6712, 0.3728, 0.7037], ["O", 0.4088, 0.0007, 0.9004], ["O", 0.0386, 0.8843, 0.9223], ["O", 0.3271, 0.3835, 0.6866], ["Y", 0.828, 0.4942, 0.67], ["O", 0.4126, 0.7204, 0.9032], ["O", 0.1982, 0.3617, 0.6455], ["O", 0.1894, 0.4221, 0.9032], ["O", 0.4176, 0.9134, 0.7541], ["B", 0.0658, 0.7492, 0.7051], ["O", 0.6434, 0.2174, 0.7622], ["O", 0.2502, 0.1758, 0.8915], ["O", 0.3631, 0.6507, 0.7827], ["O", 0.5122, 0.4994, 0.9607], ["O", 0.2808, 0.165, 0.715], ["Y", 0.5214, 0.1678, 0.9377], ["B", 0.0016, 0.5638, 0.9293], ["O", 0.8363, 0.1434, 0.9574], ["Y", 0.1277, 0.2515, 0.8679], ["O", 0.3296, 0.6577, 0.6456], ["O", 0.9371, 0.3679, 0.6962], ["B", 0.1189, 0.747, 0.8394], ["Y", 0.3941, 0.5133, 0.8083], ["Y", 0.2704, 0.3433, 0.7348], ["O", 0.8621, 0.2151, 0.7355], ["O", 0.9327, 0.6328, 0.7096], ["Y", 0.5587, 0.23, 0.8026], ["Y", 0.6618, 0.03, 0.7502], ["O", 0.8219, 0.6965, 0.6493], ["Y", 0.1674, 0.1269, 0.9344], ["O", 0.8067, 0.8373, 0.6903], ["Y", 0.1114, 0.9279, 0.8023], ["O", 0.2131, 0.1487, 0.8251], ["B", 0.5204, 0.368, 0.8854], ["B", 0.8525, 0.1911, 0.8609], ["O", 0.9414, 0.3169, 0.8755], ["Y", 0.4721, 0.2707, 0.6806], ["Y", 0.3055, 0.681, 0.7398], ["O", 0.4489, 0.0378, 0.8309], ["O", 0.1473, 0.8457, 0.9626], ["Y", 0.7562, 0.5935, 0.813], ["O", 0.2175, 0.8806, 0.6479], ["O", 0.6757, 0.3465, 0.9612], ["O", 0.3192, 0.6553, 0.9619], ["O", 0.1727, 0.4666, 0.7287], ["O", 0.0121, 0.5198, 0.6473], ["O", 0.5501, 0.4323, 0.7915], ["Y", 0.1734, 0.5134, 0.6802], ["O", 0.083, 0.8606, 0.7585], ["O", 0.9111, 0.1292, 0.8448], ["Y", 0.2775, 0.9805, 0.7323], ["O", 0.6633, 0.819, 0.9595], ["O", 0.6055, 0.3353, 0.9024], ["O", 0.3512, 0.1673, 0.9598], ["O", 0.4914, 0.4644, 0.8982], ["O", 0.9981, 0.9625, 0.9642], ["O", 0.6116, 0.6686, 0.8256], ["Y", 0.3631, 0.5257, 0.9342], ["Y", 0.6944, 0.5303, 0.9367], ["O", 0.7795, 0.5974, 0.8601], ["O", 0.6458, 0.3352, 0.6463], ["O", 0.9465, 0.9559, 0.6473], ["O", 0.7128, 0.1493, 0.8632], ["O", 0.0265, 0.2041, 0.7019], ["O", 0.0041, 0.4993, 0.9548], ["O", 0.6716, 0.9557, 0.7017], ["O", 0.2621, 0.4486, 0.8454], ["O", 0.9899, 0.1255, 0.9097], ["O", 0.3792, 0.0226, 0.6863], ["B", 0.33, 0.4014, 0.6576], ["O", 0.6898, 0.8235, 0.6452], ["Y", 0.8212, 0.9217, 0.9295], ["Y", 0.3291, 0.0818, 0.8634], ["Y", 0.5105, 0.8173, 0.6696], ["O", 0.8884, 0.829, 0.8049], ["O", 0.1172, 0.6626, 0.9145], ["Y", 0.9893, 0.3019, 0.9297], ["Y", 0.8053, 0.3867, 0.7368], ["B", 0.2624, 0.2001, 0.797], ["O", 0.2955, 0.1641, 0.6477], ["B", 0.5904, 0.4866, 0.7632], ["O", 0.4827, 0.9858, 0.9613], ["O", 0.497, 0.4787, 0.7441], ["O", 0.1726, 0.3209, 0.9576]]}, "definitions": "The barrier for holes is the channel's valence edge less the insulator's, and that for electrons is the insulator's conduction edge less the channel's. By our own rule, the glass's valence edge passes over one filled level for every 20 anions, which in oxides usually puts it 0.2 to 0.7 eV under the highest, and with nitrogen can put it further. Its conduction edge passes over up to as many empty levels that are spread over fewer than ten atoms.", "run_times": ["r²SCAN and HSE06 on the channel's crystal (4 atoms): 11 s on 16 vCPUs (Intel Xeon).", "melt, quench and vibrations of the glass with PET-MAD, 6 runs (100 atoms): 1,463 to 1,581 s each on 4 vCPUs (AMD EPYC).", "r²SCAN relaxation of the glass in the DFT code, 6 runs (100 atoms): 143 to 268 s each on 16 vCPUs (AMD EPYC).", "levels of the glass in the DFT code, once with HSE06 and twice with dielectric-dependent PBE0, 6 runs (100 atoms): 179 to 656 s each on 16 vCPUs (AMD EPYC, Intel Xeon).", "melt and quench of the insulator on the channel with PET-MAD, 10 runs (287 atoms): 721 to 3,861 s each on 16 vCPUs (AMD EPYC, Intel Xeon).", "r²SCAN relaxation of the stack in the DFT code, 10 runs (377 atoms): 347 to 742 s each on 16 vCPUs (AMD EPYC, Intel Xeon)."]}